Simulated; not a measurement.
{"formula": "MoO3", "space_group": "Pnma", "property": "the optical frequencies, with the atoms that move in each", "method": {"name": "lattice dynamics at Γ, starting from the crystal as relaxed in revPBE", "program": "our DFT code", "run_in": "revPBE", "as_run": ["Our DFT code calculated the vibrations at Γ by perturbation theory in revPBE, for the relaxed crystal."], "in_general": "The harmonic frequencies at the zone centre of the primitive cell are calculated in the ground state's own method and magnetic order, for a metal or an insulator. They leave out the longitudinal shift, anharmonicity and the rest of the zone, so they can't show that a crystal is stable. Against 15 or more crystals' measurements, r²SCAN's and HSE06's highest frequency was typically 2 or 3% off, more if soft. Our DFT code gives the force constants, or VASP the forces on displaced atoms, from which our own scripts take them. The scripts impose the crystal's symmetry and the acoustic sum rule, and find the modes."}, "notes": ["Our DFT code calculated the vibrations at Γ by perturbation theory in revPBE, for the relaxed crystal."], "caution": "Some of these results are doubtful; see the notes after them.", "structure": {"cell": {"a": 18.856, "b": 3.671, "c": 4.008}, "sites": [["Mo", "4c", 0.0827, 0.25, 0.0762], ["O", "4c", 0.0717, 0.25, 0.5101], ["O", "4c", 0.1714, 0.25, 0.0327], ["O", "4c", 0.4476, 0.25, 0.4959]], "relaxed_in": "revPBE", "starting_structure": "a measured one from the Crystallography Open Database"}, "values": {"lowest_optical_vibration_at_Γ_in_cm⁻¹": 6, "highest_vibration_at_Γ_without_the_longitudinal_shift_in_cm⁻¹": 1017}, "notes_on_the_results": {"notes": ["Optical vibrations at Γ in cm⁻¹, each with the element that has the largest share of its kinetic energy: 6 (67% Mo), 7 (67% Mo), 9 (67% Mo), 59 (69% Mo), 59 (69% Mo), 83 (69% Mo), 83 (69% Mo), 90 (72% Mo), 90 (72% Mo), 183 (100% O), 184 (100% O), 197 (95% O), 198 (95% O), 205 (97% O), 205 (97% O), 209 (99% O), 209 (99% O), 268 (70% O), 268 (70% O), 277 (79% O), 277 (79% O), 325 (85% O), 325 (86% O), 326 (86% O), 330 (87% O), 342 (95% O), 342 (95% O), 349 (93% O), 350 (92% O), 419 (80% O), 439 (82% O), 441 (85% O), 441 (85% O), 499 (96% O), 499 (96% O), 582 (98% O), 582 (98% O), 769 (89% O), 774 (90% O), 774 (89% O), 774 (89% O), 989 (86% O), 1015 (85% O), 1015 (85% O), 1017 (85% O). In a polar crystal these are the transverse frequencies.", "The lowest frequency is too near zero to tell whether the crystal would distort, since for such a vibration a real one under 20 cm⁻¹ can't be told from an imaginary one.", "Each element's frequency in cm⁻¹, if one of its atoms moved in every primitive cell, all in step, with the other atoms held, as a root mean square over sites and directions: Mo 316 and O 493. That leaves out the forces between an atom and its own copies, the nearest 3.7 Å away, so an atom that moved alone could be far faster. The root mean square of all the frequencies at Γ, with the three acoustic ones as zero, is 455 cm⁻¹."], "on_the_method": {"caveats": ["The lowest frequency is too near zero to tell whether the crystal would distort, since for such a vibration a real one under 20 cm⁻¹ can't be told from an imaginary one.", "Its layers, chains or molecules are all but unbound in this functional, so its volume probably depends on where the relaxation stopped."]}}, "run_times": {"this_calculation": ["Our DFT code, revPBE DFPT Γ-point phonons with their ground state (16 atoms, 36 k-points): 36 s on 16 vCPUs (AMD EPYC)."]}}